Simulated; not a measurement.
{"formula": "NaEr(PO4)F", "space_group": "C2/m", "property": "phonon spectrum", "method": {"name": "harmonic phonons by finite displacements in r²SCAN", "program": "Our DFT code for the forces and phonopy 4.13 for the interpolation, with our own scripts for the force constants and sums", "known_error": "In our tests of r²SCAN on insulators without moments, the highest optical frequency at Γ, without any longitudinal shift, was typically 1.3% from the measured one (91 crystals) and the entropy at 298 K 1.2% (62), with nine in ten within about 6 and 4%, but one soft polar mode was 30% too low."}, "notes": ["The force constants are from frozen waves at 6 distinct wavevectors, on a superlattice that is at least 11 Å across.", "The LO–TO splitting is from Born charges and ε∞ found by perturbation theory in our DFT code with r²SCAN.", "The optical frequencies at Γ are without the shift of the longitudinal modes.", "The sums over the modes are given whether or not the crystal survives to each temperature, and leave out anharmonicity and thermal expansion.", "The sums also lack the part of the 4f electrons that are held in the core.", "An instability between the calculated wavevectors could be missed, as could a weak one to a uniform strain.", "The Debye temperature is that of a Debye spectrum with the same mean frequency, and can lie far from the usual one, which rests on the sound waves.", "The dispersion's lines are in the reciprocal axes of the conventional cell, and run from Γ up to the wave that doubles the primitive cell. A point with * is interpolated, which is least sure for the lowest branches, and can make a real mode imaginary. At ζ = 0 the longitudinal modes have their shift for that direction.", "Wavevectors q are in the reciprocal axes of the conventional cell.", "Our tests of these vibrations against measurement had no crystal with a partly filled 4f shell in the core.", "The remaining notes are on the crystal's structure and ground state.", "Er is calculated as trivalent, with its 4f electrons held in the core, so their moment and levels are left out. Its PAW file is pslibrary's, regenerated with an added f projector that was set by agreement with VASP.", "The gap in r²SCAN is usually too narrow, but the 4f levels that are left out, above all Pr's and Tb's, can really lie inside a wide gap, and make the real one narrower still."], "values": {"has_imaginary_modes": false, "highest_frequency_cm-1": 1182, "optical_frequencies_at_gamma_cm-1": [84, 107, 112, 118, 119, 125, 142, 154, 156, 162, 166, 172, 183, 194, 203, 205, 212, 219, 238, 238, 273, 282, 296, 302, 358, 385, 390, 395, 405, 460, 464, 547, 551, 569, 576, 619, 624, 989, 991, 1005, 1027, 1052, 1071, 1074, 1089], "highest_longitudinal_frequency_at_gamma_cm-1": 1182, "frequencies_at_zone_boundary_cm-1": {"q = (0, 0, 1/2)": [55, 79, 84, 92, 98, 106, 124, 127, 131, 134, 143, 154, 165, 168, 174, 183, 187, 205, 207, 214, 220, 251, 258, 278, 298, 302, 312, 362, 383, 387, 393, 418, 444, 485, 557, 560, 566, 569, 619, 638, 991, 999, 1002, 1025, 1063, 1068, 1074, 1172], "q = (1, 0, 0)": [64, 69, 75, 94, 106, 106, 128, 129, 136, 156, 158, 158, 175, 180, 187, 200, 206, 222, 224, 225, 230, 231, 242, 259, 278, 285, 296, 361, 371, 388, 401, 410, 452, 474, 547, 551, 576, 584, 614, 635, 986, 993, 999, 1036, 1068, 1076, 1091, 1142], "q = (1, 0, 1/2)": [72, 92, 94, 106, 118, 118, 119, 124, 136, 136, 149, 170, 172, 179, 182, 199, 206, 219, 220, 221, 225, 241, 242, 263, 289, 299, 310, 369, 384, 385, 386, 393, 446, 480, 546, 565, 569, 577, 623, 626, 988, 996, 1000, 1033, 1046, 1065, 1107, 1155], "q = (1/2, 1/2, 1/2)": [73, 92, 92, 103, 111, 119, 120, 130, 138, 145, 157, 160, 164, 174, 181, 187, 194, 212, 213, 228, 238, 241, 243, 270, 294, 304, 304, 371, 380, 387, 393, 407, 451, 477, 544, 562, 568, 580, 619, 626, 993, 994, 1018, 1018, 1055, 1064, 1122, 1139], "q = (1/2, 1/2, 0)": [77, 91, 94, 101, 105, 111, 126, 131, 136, 137, 150, 155, 162, 177, 192, 193, 200, 212, 218, 221, 236, 248, 250, 259, 279, 298, 308, 366, 385, 388, 403, 409, 458, 469, 547, 564, 569, 576, 616, 629, 991, 996, 1026, 1044, 1057, 1066, 1080, 1148]}, "dispersion_cm-1": {"(ζ, 0, 0)": {"ζ = 0": [0, 0, 0, 84, 107, 118, 119, 125, 133, 142, 154, 156, 162, 168, 172, 183, 195, 205, 212, 219, 238, 238, 273, 274, 290, 296, 302, 358, 390, 395, 405, 424, 460, 464, 551, 564, 569, 576, 619, 624, 989, 992, 1005, 1027, 1060, 1071, 1074, 1177], "ζ = 1/2*": [48, 70, 73, 105, 108, 111, 113, 122, 136, 141, 157, 162, 166, 177, 179, 189, 199, 207, 214, 220, 230, 245, 254, 267, 283, 288, 301, 363, 383, 384, 405, 419, 457, 470, 550, 554, 576, 580, 613, 632, 987, 992, 1002, 1031, 1067, 1072, 1084, 1160], "ζ = 1": [64, 69, 75, 94, 106, 106, 128, 129, 136, 156, 158, 158, 175, 180, 187, 200, 206, 222, 224, 225, 230, 231, 242, 259, 278, 285, 296, 361, 371, 388, 401, 410, 452, 474, 547, 551, 576, 584, 614, 635, 986, 993, 999, 1036, 1068, 1076, 1091, 1142]}, "(0, ζ, 0)": {"ζ = 0": [0, 0, 0, 84, 107, 112, 119, 119, 125, 142, 154, 156, 162, 166, 172, 185, 194, 203, 205, 219, 238, 238, 268, 273, 282, 302, 349, 358, 385, 390, 395, 406, 460, 464, 547, 561, 569, 576, 619, 624, 991, 1005, 1027, 1052, 1071, 1074, 1089, 1101], "ζ = 1/2*": [43, 74, 87, 106, 106, 117, 129, 131, 137, 142, 150, 162, 167, 172, 180, 196, 205, 214, 220, 221, 228, 241, 259, 266, 279, 295, 313, 363, 383, 390, 399, 405, 456, 468, 550, 562, 564, 583, 618, 631, 990, 997, 1023, 1057, 1058, 1075, 1094, 1115], "ζ = 1": [64, 69, 75, 94, 106, 106, 128, 129, 136, 156, 158, 158, 175, 180, 187, 200, 206, 222, 224, 225, 230, 231, 242, 259, 278, 285, 296, 361, 371, 388, 401, 410, 452, 474, 547, 551, 576, 584, 614, 635, 986, 993, 999, 1036, 1068, 1076, 1091, 1142]}, "(0, 0, ζ)": {"ζ = 0": [0, 0, 0, 84, 107, 118, 119, 119, 125, 142, 154, 156, 162, 172, 182, 183, 201, 205, 212, 215, 219, 238, 260, 273, 296, 302, 328, 358, 390, 395, 400, 405, 460, 464, 551, 555, 569, 576, 624, 640, 989, 991, 1005, 1027, 1066, 1071, 1074, 1171], "ζ = 1/4*": [39, 50, 77, 81, 95, 115, 115, 130, 132, 133, 144, 154, 165, 168, 184, 186, 190, 205, 208, 216, 217, 251, 257, 273, 297, 302, 319, 360, 387, 388, 398, 413, 449, 477, 554, 555, 570, 572, 621, 639, 990, 994, 1004, 1026, 1064, 1070, 1073, 1171], "ζ = 1/2": [55, 79, 84, 92, 98, 106, 124, 127, 131, 134, 143, 154, 165, 168, 174, 183, 187, 205, 207, 214, 220, 251, 258, 278, 298, 302, 312, 362, 383, 387, 393, 418, 444, 485, 557, 560, 566, 569, 619, 638, 991, 999, 1002, 1025, 1063, 1068, 1074, 1172]}}, "density_of_states": {"bin_width_cm-1": 100, "percent_of_modes": [8, 27, 19, 10, 7, 8, 4, 0, 0, 4, 10, 3]}, "mean_frequency_cm-1": 408, "mean_frequency_by_element_cm-1": {"Na": 155, "Er": 145, "P": 660, "O": 504, "F": 291}, "debye_temperature_of_the_mean_frequency_K": 783, "widest_gap_cm-1": 343, "branch_groups": [{"branches": 27, "range_cm-1": [0, 350], "kinetic_energy_percent": {"O": 37, "Na": 22, "Er": 22, "F": 12}}, {"branches": 5, "range_cm-1": [358, 424], "kinetic_energy_percent": {"F": 52, "O": 45}}, {"branches": 2, "range_cm-1": [443, 485], "kinetic_energy_percent": {"O": 91}}, {"branches": 4, "range_cm-1": [541, 585], "kinetic_energy_percent": {"O": 72, "P": 27}}, {"branches": 2, "range_cm-1": [612, 642], "kinetic_energy_percent": {"O": 72, "P": 26}}, {"branches": 8, "range_cm-1": [985, 1182], "kinetic_energy_percent": {"O": 69, "P": 30}}], "zero_point_energy_meV_per_atom": 76.0, "vibrational_free_energy_meV_per_atom": {"50 K": 76, "100 K": 74, "200 K": 64, "298 K": 46, "600 K": -41, "1000 K": -211}, "vibrational_entropy_J_per_K_mol_atoms": {"50 K": 1.4, "100 K": 5.5, "200 K": 13.8, "298 K": 20.4, "600 K": 34.6, "1000 K": 46.5}, "isochoric_heat_capacity_J_per_K_mol_atoms": {"50 K": 3.4, "100 K": 8.8, "200 K": 14.9, "298 K": 18.1, "600 K": 22.3, "1000 K": 23.9}, "isochoric_specific_heat_at_298_K_J_per_g_K": 0.476, "mean_on_site_force_constant_N_per_m": {"Na": 38, "Er": 263, "P": 1042, "O": 343, "F": 109}, "rms_displacement_along_one_axis_at_298_K_Å": {"Na": 0.144, "Er": 0.063, "P": 0.063, "O": 0.094, "F": 0.099}, "rms_displacement_along_one_axis_at_0_K_Å": {"Na": 0.074, "Er": 0.029, "P": 0.038, "O": 0.059, "F": 0.061}, "rms_displacement_by_axis_at_298_K_Å": {"Na": {"a": 0.174, "b": 0.106, "c": 0.13}, "Er": {"a": 0.063, "b": 0.061, "c": 0.064}, "P": {"a": 0.063, "b": 0.065, "c": 0.058}, "O": {"a": 0.093, "b": 0.1, "c": 0.085}, "F": {"a": 0.077, "b": 0.129, "c": 0.086}}}, "structure": {"cell": {"a": 8.849, "b": 6.876, "c": 6.423, "beta": 106.17}, "sites": [["Na", "4g", 0, 0.2058, 0], ["Er", "4i", 0.2165, 0, 0.6158], ["P", "4i", 0.3462, 0, 0.2236], ["O", "4i", 0.2418, 0, 0.9894], ["O", "4i", 0.4802, 0, 0.7715], ["O", "8j", 0.1949, 0.3232, 0.654], ["F", "4i", 0.0186, 0, 0.3118]], "relaxed_in": "r²SCAN", "starting_structure": "a measured one from the Crystallography Open Database"}, "ground_state": {"method": "r²SCAN", "program": "our DFT code", "energy_above_hull_meV_per_atom": 2, "magnetic_order_without_4f_moments": "none"}, "notes_on_the_results": {"notes": ["The zone's boundary is listed only where a wave doubles the cell. The softest mode there has 42% of its kinetic energy on Er, 38% on O and 15% on Na. O moves furthest."]}, "run_times": {"this_property": ["Our DFT code, r²SCAN single point, 31 runs (16 atoms, 4×4×4 k-mesh): 14 to 22 s each on 4 vCPUs (AMD EPYC), summing to 9.9 min.", "Our DFT code, r²SCAN single point, 93 runs (32 atoms, 32 k-points): 9 to 18 s each on 16 vCPUs (AMD EPYC), summing to 21 min.", "Our DFT code, r²SCAN DFPT permittivity and Born charges with their ground state (16 atoms, 48 k-points): 57 s on 16 vCPUs (AMD EPYC).", "phonopy, phonon spectrum and thermal properties from given force constants (16 atoms): 6 s on 4 vCPUs (AMD EPYC).", "phonopy, phonon density of states from given force constants (16 atoms): 4 s on 4 vCPUs (AMD EPYC).", "phonopy, phonon dispersion from given force constants (16 atoms): 2 s on 4 vCPUs (AMD EPYC).", "Together these used 6.4 vCPU-hours."]}}